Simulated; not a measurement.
{"series": "Permittivity and gap: rutile TiO₂, as a (100) film strained towards the lattice of IrO₂", "what_changes": "the share of the misfit", "about": "These values are gathered from the members' own records, and the series may have further members that aren't given here. A pair of members is compared in the methods that have both. The methods disagree on it if two put it in opposite orders, each by more than any stated margin, and it's otherwise too close to tell if one is within that margin. Signs are counted likewise. A percentage is null where the mean size is within the margin. Agreement between methods doesn't show that they're right.", "quantities": [{"quantity": "1000 over the static permittivity normal to the film", "methods_and_checks": ["DFT in VASP at 0 K, in small ordered cells, from structures that the learned potential PET-MAD proposed. Each functional has its own relaxations. A ferroelectric cell's permittivity is that of one frozen domain. So a dopant or strain that makes it more polar can lower it here, and yet raise it at room temperature, by bringing the Curie point nearer. No such permittivity has a check against measurements. Of the checks against measurements that bear on such cells, r²SCAN+rVV10 passed 1 and missed 3, as the members' records say. Undoped rutile TiO₂ is much too soft here. Its permittivity in r²SCAN+rVV10 is about 270 along a and 440 along c, against a measured 90 and 167 at room temperature, and 115 and 251 at 4 K (Samara and Peercy). So it probably turns polar too readily with strain or dopants. In PBEsol even the stress-free crystal distorts, by its vibration at (½, ½, ¼), which the real one doesn't."]}, {"quantity": "1000 over the mean static permittivity"}, {"quantity": "the permittivity between fields of ±1 MV/cm normal to the film", "methods_and_checks": ["DFT in VASP at 0 K, in small ordered cells, from structures that the learned potential PET-MAD proposed. Each functional has its own relaxations. Of the checks against measurements that bear on such cells, r²SCAN+rVV10 passed none and missed 1, as the members' records say."], "agreement": {"margin": 6.6, "all methods": {"on_each_pair's_order": {"agree": 5, "disagree": 1}}}}, {"quantity": "the gap, in eV", "methods_and_checks": ["DFT in VASP at 0 K, in small ordered cells, from structures that the learned potential PET-MAD proposed. Each functional has its own relaxations, but for the hybrids and any G₀W₀, which are on the r²SCAN+rVV10 structures. Of the checks against measurements that bear on such cells, HSE06 passed 1 and missed none, as the members' records say."], "agreement": {"margin": 0.02, "all methods": {"on_each_pair's_order": {"agree": 5, "disagree": 1}}}}]}